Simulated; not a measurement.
{"formula": "KOs2O6", "space_group": "Fd-3m", "property": "sound speeds, the Debye temperature, and rough estimates of the thermal conductivity", "method": {"name": "Christoffel's equation for sound, starting from the crystal as relaxed in PBEsol", "program": "dft", "run_in": "PBEsol", "by_quantity": ["Debye temperature, longitudinal speed of sound, transverse speed of sound: PBEsol, from the elastic constants"], "in_general": "The elastic constants, from strained cells in the ground state's own method, give the speeds and the Debye temperature. Cahill's model gives the conductivity of a glass, and Slack's formula a rough one for the crystal, with no scattering calculated and the anharmonicity guessed from Poisson's ratio. In our test on 51 measured crystals, with r²SCAN's elastic constants, Slack's was typically off by a factor of 2.6, either way. The ground state's own program gives the stresses. Our own scripts fit the elastic constants to them, and apply the published formulas."}, "caution": "Some of these results are doubtful; see the notes after them.", "values": {"longitudinal_sound_speed_of_a_polycrystal_in_km/s": 6.11, "shear_sound_speed_of_a_polycrystal_in_km/s": 3.55, "Debye_mean_of_the_sound_speeds_in_km/s": 3.93, "highest_sound_speed_in_any_direction_in_km/s": 6.33, "lowest_sound_speed_in_any_direction_in_km/s": 3.18, "acoustic_impedance_of_a_polycrystal_in_MRayl": 40.7, "Debye_temperature_from_the_elastic_constants_in_K": 482, "least_lattice_thermal_conductivity_at_300_K_by_Cahill's_model_in_W/(m_K)": 1.07, "lattice_thermal_conductivity_at_300_K_by_Slack's_formula_in_W/(m_K)": null}, "structure": {"origin_choice": 2, "cell": {"a": 10.092}, "sites": [["K", "8a", 0.125, 0.125, 0.125], ["Os", "16d", 0.5, 0.5, 0.5], ["O", "48f", 0.4347, 0.125, 0.125]], "relaxed_in": "PBEsol", "starting_structure": "a measured one from the Crystallography Open Database"}, "notes_on_the_results": {"notes": ["Sound, from the elastic constants by the DFT code's PBEsol: in a polycrystal 6.11 km/s lengthwise and 3.55 in shear, from a bulk modulus of 137 GPa, a shear modulus of 84.0 GPa and a density of 6.66 g/cm³. Its acoustic impedance is 40.7 MRayl.", "The three waves' speeds in km/s are 5.83, 3.83 and 3.83 along a. Over all directions they range from 3.18 to 6.33.", "Debye temperature: 482 K, from a mean speed of 3.93 km/s, which is over the single crystal's directions and weights the slowest waves most.", "Cahill's model gives 1.07 W/(m K) at 300 K for the conductivity that its lattice would have as a glass, which is roughly the least that it could have.", "In PBEsol it is a metal, whose electrons carry and scatter heat, so Slack's estimate is left out.", "A strain moves atoms by up to 0.10 Å, so a constant may depend on the strain's size."]}, "run_times": {"this_calculation": ["PBEsol relaxation in a fixed cell for the elastic constants, 7 runs (18 atoms, 10×10×10 k-mesh): from 4 s (1 step) to 2.0 min (6 steps) on 16 vCPUs, summing to 6.8 min.", "PBEsol single point for the elastic constants (18 atoms, 10×10×10 k-mesh): 8 s on 4 vCPUs (AMD EPYC).", "Together these used 1.8 vCPU-hours."]}}